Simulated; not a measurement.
{"property": "core-level binding energies and their shifts (XPS)", "surface": "bare amorphous Al₂O₃", "species": "SiH4 (silane), after a reaction on the surface. It is split into SiH3 (bonded to the surface's O) and H (bonded to the surface's Al). Within the adsorbate 1 Si–H bond opened.", "structure_from": "r²SCAN+rVV10 in our DFT code relaxed it, after a search with a learned potential. That search was for the whole adsorbate and met this product on the way, so other products may lie lower, and the barrier to it wasn't calculated. In that functional it lies at -1.44 eV from the clean slab and the free adsorbate.", "series": ["Core levels of the products of the adsorption of the hydrides of Si, P, S and Cl on bare amorphous Al₂O₃, changing the element", "Core levels of the products of the adsorption of the chlorosilanes on bare amorphous Al₂O₃, changing the number of Cl", "Core levels of the products of the adsorption of SiH4 on bare Al₂O₃, changing its form and face", "Core levels of the products of the adsorption of SiH4 on amorphous Al₂O₃, changing how the surface is ended"], "slab": "The slab was cut from a glass that the learned potential PET-MAD-S 1.6 quenched from the melt, and that r²SCAN+rVV10 relaxed to zero stress. Its lower part is held, and carries three split water molecules. That potential placed the water, and annealed the slab, and r²SCAN+rVV10 then chose among several forms. Here its cell has 36 Al, 57 O, 10 H and Si in all, on 1.11 nm², which makes 0.90 of the added species per nm². This is one patch of 1.1 nm² of one glass, whose sites differ from each other and from other patches'.", "definition": "A binding energy is the energy that takes one electron out of that atom's core shell, with the other electrons relaxed and the nuclei held, as in the main line of an X-ray photoelectron spectrum (XPS). It counts from the clean face's vacuum level, with the substrate's own lines held where they are on the clean face, as spectra are aligned in practice. A measured spectrum counts from the sample's Fermi level, and so lies several eV lower, so it's the distances between the lines here, the substrate's included, that compare with one. A shift is this line less the other, so that a positive one is a higher binding energy. Its initial-state part is the change in the depth of the shell's Kohn–Sham level without a hole, and its final-state part is the rest, which is negative where the hole is better screened. Satellites, multiplets and vibrations are left out.", "method": "Plane-wave PAW DFT in VASP 6.6.1, in r²SCAN, HSE06 and PBEsol, all on that one structure, with a cutoff of 450 eV, real-space projectors, Gaussian smearing of 0.05 eV, the Γ point, and the Coulomb kernel cut off across the vacuum. The PAW files are Al_GW, O, H and Si_GW. Each energy is the difference of two self-consistent total energies, with and without the hole (ΔSCF). The hole is spherical and has no spin, and the rest of the core is frozen. The runs have no spin. The electron leaves the slab. Our own classical correction turns the thin slab, with a hole in every cell, into a thick solid with one hole. It treats the hole as a charge in a layered dielectric (after Komsa and Pasquarello, Phys. Rev. Lett. 110, 095505, 2013), whose permittivity is the slab's own answer to a field in r²SCAN. With a hole the bands' fillings are held, with few or no empty bands, so VASP's warnings of too few bands and of their order are expected. The energy is minimised until a step gains under 3 meV, or for at most 16 steps (twice, if those still gain over 30), in PBEsol from the ground state's orbitals, and then in each other functional from the last one's. That aims at the state which grows out of the ground state, though where the hole pulls an empty level down, electrons can drift into it. Charges are Bader's, from critic2, and count the hole's own. They're only a rough guide to a shift, since a hole makes its atom's basin swell, and the border between two atoms of one element moves easily. So a species' gain of Bader electrons overstates what the hole draws from the slab, most of all where its atom is bonded to the surface. A bond here is a distance within about 0.4 Å of the sum of two covalent radii. For H that is 0.3 Å, so a line's fragment may be named without an H that bridges to the surface.", "scale": "The calculation gives only differences, so each functional is made to match one measured line of each element, which no shift depends on: Si 2p3/2 at 107.1 eV in SiH4 gas (our estimate from the 107.3 eV that Ozaki et al., 2016 give for Si 2p, which we take for the doublet's centre); O 1s at 539.9 eV in H2O gas (as given by Ozaki et al., 2016); Al 2p3/2 at 72.7 eV from the Fermi level in aluminium (as given by Preobrajenski et al., 2021), with HSE06 made to match r²SCAN on AlCl3 gas instead. ", "known_errors": "Our lab check was on OH, water and small molecules on oxides, half of them on TiO₂. r²SCAN missed 14 measured shifts between two lines of one element in one sample by 0.30 eV on average, or 11% of their mean size (HSE06 by 0.31 eV and PBEsol by 0.29 eV), and by 1.1 at most, and had the right sign in 14 of the 14 of 0.2 eV or more. It missed 4 distances between lines of unlike elements by 0.34 eV on average, or 0.16% (HSE06 by 0.26 eV and PBEsol by 0.53 eV), and by 0.5 at most. That met our own marks. It had no case like this one, with such a species on this sort of substrate, so these values' errors may be larger. The scale of Al is set in a metallic crystal, and carries over to other materials less well. On such scales r²SCAN's binding energies of gases were off from measurements by -0.1 to +0.1 eV for Sn, -1.2 to -0.3 eV for Ti, -1.1 to -0.3 eV for Cr, +0.3 to +0.4 eV for Fe and +0.2 to +0.9 eV for Co (at most 0.3%), and no other element was tested. A distance between such a line and another element's has that error too, and shifts between like compounds should be surer. On the molecules by which we chose the PAW files, r²SCAN's shifts differed on average from those of all-electron PySCF, whose whole core relaxes, by 0.18 eV for Si (7%; 6 molecules; 0.11 eV in the final-state part alone), 0.03 eV for O (2%; 8 molecules; 0.05 eV in the final-state part alone) and 0.15 eV for Al (6%; 6 molecules; 0.09 eV in the final-state part alone). In tests on a few insulators and semiconductors, a line moved by 0.03 eV on average and 0.16 at most with the holes twice as far apart, at the same coverage (21 holes, in PBEsol); by 0.03 eV on average and 0.10 at most with a thicker slab (9 holes, in PBEsol); by 0.01 eV on average and 0.08 at most with a finer k-mesh (15 holes, in PBEsol); by 0.03 eV on average and 0.13 at most with a cutoff of 600 eV and exact projectors (9 holes, in r²SCAN). Between our thin slabs of one compound, the distance of the substrate's own lines from each other varies by up to about 0.4 eV (0.7 in SrTiO₃). No shift of a surface species from a free molecule was checked against measurements, and such a one also has the error of the face's vacuum level. The lines are for this coverage, and include the field of the species in the other cells. In three PBEsol tests outside metals, a quarter of the coverage moved a line by 0.14 to 0.37 eV, or 14 to 27% of the species' change to the vacuum level. A line also depends on its structure: bonds 0.02 Å shorter moved one molecule's Hf 4f by 0.22 eV.", "substrate": {"about": "Its own lines are of a hole on one atom near the clean slab's middle, which is only 4 Å under its outermost atoms, moved by their initial-state shifts to the mean of that element's atoms there.", "binding_energy_eV": {"Al 2p3/2": {"r²SCAN": 80.01, "HSE06": 79.96, "PBEsol": 79.77}, "O 1s": {"r²SCAN": 536.87, "HSE06": 536.83, "PBEsol": 536.89}}, "standard_deviation_of_those_atoms'_levels_in_r²SCAN_eV": {"Al": 0.31, "O": 0.49}, "electronic_permittivity_in_the_slab's_middle_in_r²SCAN": 2.8, "change_of_the_vacuum_level_from_the_clean_face's_in_r²SCAN_eV": -0.14}, "lines": [{"line": "Si 2p3/2", "atom": "Si1", "which_is": "Si in SiH3, bonded to 3 H, and to O of the surface", "atoms_like_it_with_itself": 1, "bond_lengths_ang": {"H": [1.48, 1.48, 1.48], "surface O": [1.67]}, "height_over_the_clean_face's_outermost_heavy_atom_ang": 1.2, "binding_energy_eV": {"r²SCAN": 107.36, "HSE06": 107.39, "PBEsol": 107.24}, "shifts": [{"from": "free SiH4's Si bonded to 4 H", "eV": {"r²SCAN": 0.26, "HSE06": 0.29, "PBEsol": 0.14}, "initial-state_part_in_r²SCAN_eV": 1.26, "final-state_part_in_r²SCAN_eV": -1.0}], "in_r²SCAN": {"bader_charge_without_and_with_the_hole_e": [2.76, 2.13], "species'_gain_of_bader_electrons_with_the_hole": 0.28, "correction_for_the_hole's_images_already_included_eV": 2.99}}, {"line": "O 1s", "atom": "O2", "which_is": "surface O bonded to 2 Al, and to Si of the species", "atoms_like_it_with_itself": 1, "bond_lengths_ang": {"Al": [1.86, 1.92], "species Si": [1.67]}, "height_over_the_clean_face's_outermost_heavy_atom_ang": 0.1, "binding_energy_eV": {"r²SCAN": 537.98, "HSE06": 537.92, "PBEsol": 537.99}, "shifts": [{"from": "the substrate's own line", "eV": {"r²SCAN": 1.11, "HSE06": 1.09, "PBEsol": 1.1}, "initial-state_part_in_r²SCAN_eV": 0.87, "final-state_part_in_r²SCAN_eV": 0.24}], "in_r²SCAN": {"bader_charge_without_and_with_the_hole_e": [-1.67, -0.96], "correction_for_the_hole's_images_already_included_eV": 2.85}}, {"line": "Al 2p3/2", "atom": "Al3", "which_is": "surface Al bonded to H and 3 O", "atoms_like_it_with_itself": 1, "bond_lengths_ang": {"H": [1.58], "O": [1.72, 1.8, 1.86]}, "height_over_the_clean_face's_outermost_heavy_atom_ang": 0.0, "binding_energy_eV": {"r²SCAN": 79.29, "HSE06": 79.24, "PBEsol": 79.15}, "shifts": [{"from": "the substrate's own line", "eV": {"r²SCAN": -0.72, "HSE06": -0.73, "PBEsol": -0.62}, "initial-state_part_in_r²SCAN_eV": -0.98, "final-state_part_in_r²SCAN_eV": 0.26}], "in_r²SCAN": {"bader_charge_without_and_with_the_hole_e": [2.4, 2.72], "correction_for_the_hole's_images_already_included_eV": 2.81}}], "agreement_of_the_functionals": {"shifts_whose_sign_they_agree_on": 3, "shifts_whose_sign_they_disagree_on": 0, "their_mean_span": "0.09 eV, or 13% of the shifts' mean size"}, "clean_face's_top_atoms'_binding_energies_in_r²SCAN_eV": ["O bonded to 3 Al, 0.7 Å deep: 536.45", "O bonded to 3 Al, 1.3 Å deep: 537.56", "Al bonded to 4 O, 1.8 Å deep: 80.06", "O bonded to 2 Al, 1.2 Å deep: 535.84", "O bonded to 2 Al, 0.9 Å deep: 536.95", "Al bonded to 5 O, 0.9 Å deep: 79.80", "Al bonded to 5 O, 2.2 Å deep: 80.39", "Al bonded to 3 O, 0.5 Å deep: 79.98"], "structure": {"about": "In Å, with z along the outward normal. The atoms with lines are numbered, and the rest of the species and the slab's nearest atoms follow.", "cell_ang": [[10.363, 0.0, 0.0], [-0.074, 10.699, 0.0], [0.0, 0.0, 23.0]], "atoms": ["Si1 0.00 0.00 0.00", "O2 0.72 -0.93 -1.19", "Al3 2.58 -0.97 -1.26", "H 1.00 0.23 1.07", "H -1.17 -0.76 0.52", "H -0.45 1.30 -0.55", "H 3.07 -1.39 0.19", "O 3.36 0.39 -1.98", "O 3.02 -2.19 -2.50", "Al -0.37 -2.07 -2.28", "O -1.58 -0.67 -2.47", "O 0.64 -3.48 -1.90", "O -1.81 2.11 -2.76", "O 0.49 -1.90 -3.83", "Al 4.69 -2.35 -2.94", "Al -0.28 2.89 -3.19", "O 0.48 1.32 -3.55", "Al 1.86 -3.10 -3.45", "Al -1.16 0.60 -3.53", "Al 4.93 0.65 -2.61", "O 0.48 3.94 -2.12", "O 5.82 -1.00 -2.43"]}, "run_times": ["the ground state of a slab in VASP, in PBEsol and then r²SCAN and then HSE06, with its answer to a field (104 atoms): 560 s on 16 vCPUs (AMD EPYC).", "a core hole of a slab in VASP, in PBEsol and then r²SCAN and then HSE06, 3 runs (104 atoms): 275 to 481 s each on 16 vCPUs (AMD EPYC)."]}